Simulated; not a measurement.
{"property": "binding of a point defect to a dislocation", "host": "Ta", "host_structure": "bcc", "dislocation": "1/2⟨111⟩ screw dislocation", "burgers_vector": "1/2⟨111⟩, 2.84 Å long", "line": "⟨111⟩", "defect": "interstitial O", "series": ["Interstitials at the 1/2⟨111⟩ screw dislocation in Ta, by defect", "Interstitial O at the dislocations of Ta, by dislocation", "Interstitial O at the 1/2⟨111⟩ screw dislocation in bcc elements, by host"], "definition": "The defect's energy in the perfect crystal less that at its best place found at the core, each over the same cell without it, so that a positive value means attraction. The defect is defined by the atoms added and removed, and may take any shape.", "cell": "A periodic cell of 405 atoms, 8.5 Å long along the line, has two straight dislocations of opposite sign. Each lies 20 Å from the nearest other, and the cell was strained to cancel its mean normal stresses across the line, which leaves shear stresses of up to 0.2 GPa. One dislocation takes the defect.", "method": "Plane-wave PAW DFT in our DFT code, at 0 K, with no vibrations or spin–orbit coupling. Every run has a cutoff of 330 eV (the middle of its fade, and below the program's default for many elements), with our DFT code's larger frozen core for Ta, and Gaussian smearing of 0.25 eV. PBEsol relaxed the structures, at its own lattice. The values in r²SCAN and RPBE are single points on those, scaled to each one's own volume. Each supercell's energy follows our DFT code's search for lower electronic states, magnetic ones included. The reference is a perfect supercell of 216 atoms with the same length along the line. Forces are under 0.02 eV/Å, with the atoms over 11 Å across the line from the defect held, on a 1×1×2 k-mesh that is shifted by a quarter step. Half-shifted meshes of 2×2×7 and 3×3×7 in the two cells, run from the same moments with no new search, change PBEsol's binding by -0.01 eV, which is added to each method's value. They also decide between places within 0.08 eV.", "search": "At the core the learned potential PET-MAD made 79 relaxations, from unlike hollows and other places and from random leaps. DFT relaxed 4 structures: the lowest of those. The perfect crystal was searched likewise, with 1 in DFT.", "known_errors": "This kind of calculation narrowly missed its check against measurements. r²SCAN gave 9 of 13 bindings within a factor of 1.5 (median error 18%), while H in Al, N in Fe, O in Ta and Ag in Al were 36 to 70% too weak. Differences between like cases had 13 of 16 signs right, but a median error of 53%, where 50% was allowed. That covers only the hosts Al, Fe, Ni, Cu, Ag, Ta and W. In a test with embedded-atom potentials, this cell bound a vacancy 1% more strongly in W and 7% more strongly in Fe than a cell over twice as wide. In 5 DFT repeats, a line at least half as long again changed the binding by 0.015 eV (3%) on average. In 11 random cases, a search twice as wide and from another seed changed none by over 0.03 eV (3%). On nine bindings in Al, Cu, Mo and W, eight of them in smaller cells, r²SCAN in VASP differed by 0.012 eV (2%) on average, and by at most 0.035 eV (9%). On 27 in Al, Nb and Ta it differed by 0.029 eV (4%) on average, and most for Fe, whose moments differed too: by 0.12 eV (14%) in Ta, and by 0.23 eV in Nb, where our DFT code found no binding. In 58 tests of r²SCAN, PBEsol and RPBE on small cells, these settings gave forces within 0.5% of those at 600 eV with the default cores.", "doubts": ["Some of these results are doubtful; see the notes after them."], "binding_energy_eV": {"PBEsol": 0.3, "r²SCAN": 0.27, "RPBE": 0.28}, "agreement": "All find attraction. They span 0.03 eV, or 11% of their mean size.", "by_place": {"about": "PBEsol's binding at each unlike place that it relaxed, on the relaxations' mesh, plus the finer meshes' change of the best place's binding. So the other rows can be 0.1 eV off.", "columns": ["x from the core's middle (Å)", "y", "the clean site's volume (% over the crystal's)", "nearest atoms", "binding (eV)"], "rows": [[-0.2, 3.8, 1.2, "6 Ta at 2.07–2.28 Å", 0.3], [1.2, 1.5, 1.6, "6 Ta at 2.07–2.40 Å", 0.04]]}, "structures_in_PBEsol": {"about": "Of the main states. Atoms are given in Å from the guest, with z along the line, and at the core y normal to {110}. The crystal's nearest neighbours are 2.84 Å apart. An interstitial's clean site is the six nearest atoms of the clean cell. A Löwdin charge depends on its basis, and suits only a comparison of the two places.", "clean_core": {"atoms_unlike_the_crystal's_by_common_neighbour_analysis_in_2.84_ang_of_line": {"other": 3}}, "at_the_core": {"ang_from_the_core's_middle": 3.8, "clean_site's_Voronoi_volume_percent_over_the_crystal's": 1.2, "nearest_atoms": "6 Ta at 2.07–2.28 Å", "host_atoms_that_moved_over_0.3_bonds": 0, "Lowdin_charge_e": -0.49, "moment_added_to_the_cell_muB": 0.0, "atoms": ["O 0.00 0.00 0.00", "Ta -1.58 -0.03 1.33", "Ta 1.58 -0.03 -1.33", "Ta 1.37 0.00 1.69", "Ta -1.37 0.00 -1.69", "Ta 0.00 2.26 0.00", "Ta 0.00 -2.28 0.00", "Ta 2.76 -2.31 0.42", "Ta -2.76 -2.31 -0.43", "Ta -2.72 2.32 -0.71", "Ta 2.72 2.32 0.71", "Ta 0.02 2.31 -2.85", "Ta -0.02 2.31 2.85", "Ta -0.02 -2.32 2.85", "Ta 0.02 -2.32 -2.85", "Ta -4.12 0.00 0.39", "Ta 4.13 0.00 -0.40", "Ta 2.74 2.35 -2.15", "Ta -2.74 2.35 2.15"]}, "in_the_perfect_crystal": {"nearest_atoms": "6 Ta at 2.02–2.27 Å", "host_atoms_that_moved_over_0.3_bonds": 0, "Lowdin_charge_e": -0.49, "moment_added_to_the_cell_muB": 0.0, "atoms": ["O 0.00 0.00 0.00", "Ta -1.64 0.00 1.18", "Ta 1.64 0.01 -1.18", "Ta 1.32 0.00 1.83", "Ta -1.32 0.00 -1.83", "Ta 0.00 -2.27 0.00", "Ta 0.00 2.27 0.00", "Ta 0.02 -2.32 -2.85", "Ta -0.02 -2.32 2.85", "Ta -0.02 2.32 2.85", "Ta 0.02 2.32 -2.85", "Ta -2.70 -2.32 -0.91", "Ta 2.70 -2.32 0.92", "Ta 2.70 2.33 0.91", "Ta -2.70 2.33 -0.92", "Ta 4.10 0.00 -0.02", "Ta -4.10 0.00 0.02", "Ta 2.73 -2.37 -1.95", "Ta -2.73 2.37 1.95", "Ta -2.74 -2.37 1.95", "Ta -1.37 0.00 3.88", "Ta 1.37 0.00 -3.88", "Ta 2.74 2.37 -1.95"]}}, "notes_on_the_results": {"doubts": ["r²SCAN's binding is 50% lower at the screw, and 61% lower at the edge, than the 0.54 eV of one yield-point measurement on dislocations of unknown character (Formby, as quoted by Rosenfield and Owen)."]}, "run_times": ["PBEsol relaxation of the host alone in the dipole's cell, with a search for lower electronic states, in our DFT code (405 atoms): 93 s on one H100.", "a search of a defect's sites and shapes, with the learned potential PET-MAD, 2 runs (216 to 405 atoms): 173 to 358 s each on 16 vCPUs (AMD EPYC, Intel Xeon).", "PBEsol relaxation of the defect in the dipole's cell, with a search for lower electronic states, in our DFT code (406 atoms): 80 s on one H100.", "PBEsol relaxation of the defect in the dipole's cell, with a search for lower electronic states, in our DFT code, 3 runs (406 atoms): 79 to 95 s each on one H200.", "PBEsol single point of the host alone in the dipole's cell, on a finer mesh, in our DFT code (405 atoms): 29 s on one H200.", "PBEsol single point of the defect in the dipole's cell, on a finer mesh, in our DFT code (406 atoms): 33 s on one H200.", "r²SCAN single point of the defect in the dipole's cell, with a search for lower electronic states, in our DFT code (406 atoms): 122 s on one H200.", "r²SCAN single point of the host alone in the dipole's cell, with a search for lower electronic states, in our DFT code (405 atoms): 117 s on one H200.", "RPBE single point of the defect in the dipole's cell, with a search for lower electronic states, in our DFT code (406 atoms): 65 s on one H100.", "RPBE single point of the host alone in the dipole's cell, with a search for lower electronic states, in our DFT code (405 atoms): 63 s on one H200.", "PBEsol relaxation of the host alone in the perfect supercell, with a search for lower electronic states, in our DFT code (216 atoms): 680 s on 16 vCPUs (AMD EPYC).", "PBEsol relaxation of the defect in the perfect supercell, with a search for lower electronic states, in our DFT code (217 atoms): 951 s on 16 vCPUs (AMD EPYC).", "PBEsol single point of the host alone in the perfect supercell, on a finer mesh, in our DFT code (216 atoms): 20 s on one H200.", "PBEsol single point of the defect in the perfect supercell, on a finer mesh, in our DFT code (217 atoms): 22 s on one H200.", "r²SCAN single point of the defect in the perfect supercell, with a search for lower electronic states, in our DFT code (217 atoms): 1,393 s on 16 vCPUs (AMD EPYC).", "r²SCAN single point of the host alone in the perfect supercell, with a search for lower electronic states, in our DFT code (216 atoms): 1,587 s on 16 vCPUs (AMD EPYC).", "RPBE single point of the defect in the perfect supercell, with a search for lower electronic states, in our DFT code (217 atoms): 700 s on 16 vCPUs (AMD EPYC).", "RPBE single point of the host alone in the perfect supercell, with a search for lower electronic states, in our DFT code (216 atoms): 688 s on 16 vCPUs (AMD EPYC)."]}